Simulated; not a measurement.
{"formula": "Zr2NbBi", "space_group": "P4/mmm", "property": "plasma frequency and Fermi velocity", "method": {"name": "r²SCAN", "program": "The DFT code and BoltzTraP2 26.3.1", "known_error": "In our tests on 28 metals, its plasma frequencies missed the measured ones by 13% in the median and were mostly too high, most of all in the magnets Fe and FeSn, at 1.7 and 2.6 times the measured."}, "notes": ["BoltzTraP2 interpolated the bands from 216 irreducible k-points. The sums over the Fermi surface are at 300 K, without spin–orbit coupling. The plasma frequency is Drude's, unscreened. All electrons are taken to have one mean free path λ, which isn't calculated. Correlations that make electrons heavier are left out."], "values": {"plasma_frequency_eV": 4.05, "rms_fermi_velocity_1e5_m_per_s": 4.85, "resistivity_times_mean_free_path_1e-16_ohm_m2": 15.2, "lowest_plasma_frequency_eV": 3.78, "highest_plasma_frequency_eV": 4.54, "resistivity_times_mean_free_path_along_best_axis_1e-16_ohm_m2": 12.7, "resistivity_times_mean_free_path_along_worst_axis_1e-16_ohm_m2": 16.9}, "structure": {"cell": {"a": 3.703, "c": 6.404}, "sites": [["Zr", "2g", 0, 0, 0.2406], ["Nb", "1c", 0.5, 0.5, 0], ["Bi", "1d", 0.5, 0.5, 0.5]], "relaxed_in": "r²SCAN", "starting_structure": "a calculated one from the Alexandria database"}, "ground_state": {"method": "r²SCAN", "program": "dft", "energy_above_hull_meV_per_atom": 70, "magnetic_order": "none"}, "notes_on_the_results": {"notes": ["The plasma frequency is 3.78 eV in the ab plane and 4.54 along c, with a root mean square of 4.05. On their own k-mesh, these sums have 0.59 states per eV and atom at the Fermi level.", "The resistivity times λ is 16.9 × 10⁻¹⁶ Ω m² in the ab plane and 12.7 along c, with a harmonic mean of 15.2."]}, "run_times": {"this_property": ["r²SCAN single point with band energies, 3 runs (4 atoms, 486 k-points): from 9 s (bands at 320 k-points) to 13 s (bands at 216 k-points) on 4 vCPUs, summing to 32 s.", "BoltzTraP2, band interpolation and Boltzmann transport, 2 runs (4 atoms, 3 bands): 4 s (90 irreducible k-points) and 4 s (216 irreducible k-points) on 4 vCPUs (AMD EPYC).", "Together these used 2.7 vCPU-minutes."]}}